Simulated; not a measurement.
{"formula": "K3GaO3", "space_group": "C2/m", "property": "elastic stiffness", "method": {"name": "r²SCAN, from the stresses under strains of about 1% with the atoms relaxed, at 0 K", "program": "dft", "known_error": "In our tests of r²SCAN on semiconductors and insulators without moments, the bulk modulus was typically 6% from the measured one (167 crystals), and the shear modulus 4%, mostly too high (57)."}, "notes": ["The constants are the independent ones, in Voigt's notation, with x along a and y in the plane of a and b.", "The first three moduli are a polycrystal's, as Hill's means of Reuss's and Voigt's bounds, and they give the sound speeds and the Debye temperature. The hydrostatic bulk modulus is a single crystal's, in the limit of zero pressure. The minimum conductivity is Cahill's estimate of what vibrations alone would carry in the same solid fully disordered, at high temperature, and isn't the crystal's.", "An elastically stable crystal can still have unstable vibrations.", "The remaining notes are on the crystal's structure and ground state.", "The gap in r²SCAN is typically 20 to 30% too narrow, by our tests."], "structure": {"cell": {"a": 7.108, "b": 11.042, "c": 6.453, "beta": 101.98}, "sites": [["K", "4g", 0, 0.1918, 0], ["K", "4h", 0, 0.2593, 0.5], ["K", "4i", 0.3735, 0, 0.1481], ["Ga", "4i", 0.1706, 0, 0.6471], ["O", "4i", 0.0978, 0, 0.3427], ["O", "8j", 0.2074, 0.3632, 0.2342]], "relaxed_in": "r²SCAN", "starting_structure": "a calculated one from the Materials Project"}, "values": {"bulk_modulus_GPa": 44.0, "shear_modulus_GPa": 18.3, "young_modulus_GPa": 48.2, "poisson_ratio": 0.32, "elastically_stable": true, "elastic_constants_GPa": {"C11": 93.0, "C12": 21.1, "C13": 48.5, "C22": 64.8, "C23": 24.4, "C33": 62.7, "C44": 17.0, "C55": 31.2, "C66": 14.2, "C15": -3.6, "C25": -0.9, "C35": 4.4, "C46": 7.5}, "density_g_per_cm3": 3.15, "hydrostatic_bulk_modulus_GPa": 42.7, "bulk_modulus_bounds_GPa": [42.7, 45.4], "shear_modulus_bounds_GPa": [15.6, 20.9], "universal_anisotropy_index": 1.8, "bulk_over_shear_modulus": 2.41, "young_moduli_along_x_y_z_GPa": [53.8, 55.0, 33.1], "linear_compressibilities_along_x_y_z_per_TPa": [3.58, 10.9, 8.99], "longitudinal_sound_speed_km_per_s": 4.66, "transverse_sound_speed_km_per_s": 2.41, "mean_sound_speed_km_per_s": 2.7, "debye_temperature_K": 308, "minimum_lattice_thermal_conductivity_W_per_m_K": 0.78}, "ground_state": {"method": "r²SCAN", "program": "dft", "energy_above_hull_meV_per_atom": 0, "magnetic_order": "none"}, "run_times": {"this_property": ["r²SCAN relaxation in a fixed cell for the elastic constants, 6 runs (14 atoms, 96 k-points): from 20 s (3 steps) to 53 s (5 steps) on 4 vCPUs, summing to 3.3 min.", "r²SCAN relaxation in a fixed cell for the elastic constants (14 atoms, 96 k-points, 4 steps): 12 s on 16 vCPUs (AMD EPYC).", "r²SCAN relaxation in a fixed cell for the elastic constants, 2 runs (14 atoms, 96 k-points, 4 steps): 3 s each on one H100 GPU.", "Together these used 16 vCPU-minutes and 7 s of an H100."]}}